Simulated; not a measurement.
{"formula": "NiGaTeO6", "space_group": "P-31c", "property": "magnetic ordering temperature, exchange couplings and magnons", "method": {"name": "r²SCAN linear response, with a classical Monte Carlo", "program": "The DFT code and UppASD 6.0.2", "known_error": "On insulators it came within a fifth of the measured ordering temperature for 10 of 16 in our first test, but within a quarter for only 3 of 11 in a second, where it gave 0.5 to 5 times the measured one."}, "notes": ["These values belong to the calculated collinear order, which may well not be the real one, and another order would have others.", "The spins are turned slightly, with all the electrons free to relax, and the energy is mapped on E = −Σ J e·e over pairs of unit vectors, so a positive J favours parallel spins.", "The response is on a k-mesh of 250 points, with 372 empty bands and a smearing of 0.1 eV.", "The response leaves out the U with which the crystal was relaxed.", "The Curie–Weiss temperature is much rougher than an ordering temperature, and can have the wrong sign where couplings compete.", "The values leave out spin–orbit coupling.", "The remaining notes are on the crystal's structure and ground state.", "In our tests on oxides, the gap in r²SCAN with a U missed measured ones by 0.5 eV on average, and was about as often too wide as too narrow.", "r²SCAN+U can choose the wrong magnetic order, or give one to a crystal that really has none."], "caution": "Some of these results are doubtful; see the notes after them.", "values": {"neel_temperature_K": null}, "structure": {"cell": {"a": 5.076, "c": 8.599}, "sites": [["Ni", "2b", 0, 0, 0], ["Ga", "2c", "1/3", "2/3", 0.25], ["Te", "2d", "2/3", "1/3", 0.25], ["O", "12i", 0.0069, 0.3515, 0.6294]], "relaxed_in": "r²SCAN+U (U = 2.4 eV on Ni)", "starting_structure": "a calculated one from the Alexandria database"}, "ground_state": {"method": "r²SCAN+U", "program": "dft", "energy_above_hull_meV_per_atom": 145, "magnetic_order": "antiferromagnetic"}, "notes_on_the_results": {"notes": ["Since this calculation closes the gap, none of the figures below is given as a value.", "In this calculation it is a metal, although the ground state has a gap, so what follows are a metal's couplings and may be far from the insulator's. Its spins are Ni 3.12 μB, with what they induce around them. The moment on O (0.31 μB) counts as induced, and not as a spin.", "The chief couplings in meV, each with the first atom's number of such neighbours and how their spins lie: Ni–Ni +10.8 (2 at 4.30 Å, parallel), +5.5 (2 at 5.08 Å, parallel), +1.4 (4 at 5.08 Å, opposed), +7.7 (2 at 6.65 Å, parallel), −2.7 (6 at 6.65 Å, 67% opposed), +0.4 (4 at 6.65 Å, opposed), +2.8 (2 at 9.99 Å, parallel), +0.1 (10 at 9.99 Å, 80% opposed).", "All of one atom's couplings add up to: Ni +48.5 meV. In such a sum each counts as positive where it favours this order. The model fades them out between 7 and 14 Å, and each sum is of the faded ones, though the chief couplings are given whole. Pairs that the crystal's symmetry relates have different couplings in this order, which no Heisenberg model on a rigid lattice would give. One cause may be that the order strains the cell, so that the pairs' lengths differ from those listed by up to 0.23 Å. The couplings are therefore averaged for all but the magnons, and then add up to: Ni +14.1 meV. In the model, parallel spins lie 15 meV per spin below this order, with the structure held.", "Cooled in UppASD, the model ends in another collinear order, 15 meV per spin below this order. That gain is 67.7% of the cooled state's energy. In that state the Ni–Ni pairs at 5.08 Å that are opposed in this order have a mean cosine of +1.00, and the Ni–Ni pairs at 6.65 Å that are opposed in this order have a mean cosine of +1.00.", "In a classical Monte Carlo (UppASD) the cooled state orders at 120 K, against 169 K in mean field. That state isn't the collinear order that was calculated. Couplings from small turns may not hold so far from the calculated order, so they suggest only that turning some spins would lower it. The Curie–Weiss temperature is +169 K.", "The remaining notes are on the crystal's structure and ground state.", "In its magnetic order, a distortion strains the crystal by up to 2.8% and shifts atoms by up to 0.08 Å, which is averaged out in the structure that is given.", "The ground state's band edges weren't searched for again with spin–orbit coupling, so its gap with that may be too wide."]}, "run_times": {"this_property": ["r²SCAN single point (36 atoms, 54 k-points, spin-polarised, light settings): 37 s on 16 vCPUs (AMD EPYC).", "r²SCAN single point with exchange couplings (36 atoms, 250 k-points, spin-polarised): 2.1 h on 32 vCPUs (AMD EPYC).", "UppASD, classical Heisenberg Monte Carlo temperature scan with the model's ground state and spin waves (4 spins and 260 couplings per cell, supercells of some thousands of spins): 21 s on 16 vCPUs (Intel Xeon).", "Together these used 67 vCPU-hours."]}}